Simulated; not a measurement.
{"formula": "Ga7AlSb8", "space_group": "F-43m", "property": "point defect", "of": {"defect": "interstitial H"}, "method": {"name": "DD-RSH-CAM supercell at one k-point, with the atoms relaxed from where r²SCAN+rVV10 left them after a search in PBEsol, and corrected for its size, with r²SCAN+rVV10's changes of energy in a larger supercell of 128 atoms", "program": "Our DFT code for the hybrid's energies, with VASP 6.6.1 for the search and the defect's orbitals, our DFT code for the band gap and the permittivities, and pydefect 0.10.1 for the correction", "known_error": "Hydrogen's levels were 0.13 eV from measured ones on average in eight semiconductors; those tests had no larger supercell and no relaxation in the hybrid. Those checks against measurement, and any on this hybrid's levels in the notes, took its energies from VASP, and weren't repeated with our DFT code's, which are used here."}, "notes": ["Charges from +1 to −1 were calculated, in a supercell of 64 atoms whose images lie 12.2 Å apart. There, at one mean-value k-point, away from Γ, VASP relaxed 20 defect structures with PBEsol, and then, with r²SCAN+rVV10, the best at each charge that the defect held. A relaxation stops, often at its first step in the second functional, once it is predicted to gain under 4 meV more in the first or 8 meV in the second, and that gain is counted. One that runs out of steps may have up to 50 meV left. The size correction (after Kumagai and Oba) uses a static permittivity of 15.6.", "Only its likeliest places were calculated, so a lower one may have been missed. Only the nearest neighbours are listed, so longer bonds may be left out.", "The remaining notes are on the crystal's structure and ground state.", "Without spin–orbit coupling, a narrow gap in r²SCAN+rVV10 of a compound of Sb, Te, Hg or Tl can be too wide as well as too narrow.", "With spin–orbit coupling a gap in r²SCAN+rVV10 is usually too narrow, so it needn't be nearer the real one than the gap without."], "values": {"host_band_gap_eV": 1.03, "stable_charges": [1, -1], "transition_levels": [{"charges": "+1/-1", "above_valence_band_eV": 0.35, "below_conduction_band_eV": 0.68}]}, "structure": {"cell": {"a": 12.222}, "sites": [["Ga", "4a", 0, 0, 0], ["Ga", "24g", 0.0002, 0.25, 0.25], ["Al", "4b", 0.5, 0.5, 0.5], ["Sb", "16e", 0.3746, 0.3746, 0.3746], ["Sb", "16e", 0.875, 0.875, 0.875]], "relaxed_in": "r²SCAN+rVV10", "starting_structure": "an ordered model of a disordered alloy, made by putting other elements into a structure from the Materials Project or the Crystallography Open Database and relaxing it with the learned potential PET-OMat"}, "ground_state": {"method": "r²SCAN+rVV10", "program": "our DFT code", "energy_above_hull_meV_per_atom": 1, "magnetic_order": "none"}, "notes_on_the_results": {"notes": ["VASP then relaxed the perfect cell and three of the defect's structures in DD-RSH-CAM, on the same lattice but without dispersion forces. The perfect cell's atoms moved by up to 0.01 Å, which gained 0.01 eV, and the defect's structures were given the same moves beforehand. The valence-band top is the perfect cell's highest level, moved by r²SCAN's step from its k-point to the true top, and the gap of 1.0 eV is DD-RSH-CAM's by our DFT code. These values leave out spin–orbit coupling, which narrows the ground state's gap by 0.21 eV. DD-RSH-CAM's share of exact exchange falls from 100% at short range to 7% at long range, which is the inverse of the crystal's electronic permittivity, and is half way between at 0.4 Å. Our DFT code then relaxed each of VASP's DD-RSH-CAM supercells further, with its own PAW files, starting from VASP's spins, and sought no other spin. The hybrid's structures, energies and forces, the potentials for its size corrections and the perfect cell's moves, gain and levels are all our DFT code's. VASP's runs give only the shapes and heights of the defect's orbitals, which decide whether a state counts, and the atoms' shares of the spin.", "With r²SCAN+rVV10, VASP also relaxed the states that are stable or nearly so in a larger supercell, of 128 atoms whose images lie 17.3 Å apart, and corrected them likewise. That changed their energies by +0.09 eV at +1, +0.15 eV at 0 and +0.03 eV at −1. DD-RSH-CAM wasn't run in that cell, and its energies at those charges are given the same changes.", "As the Fermi level rises through the gap, the defect's charge goes from +1 to −1. (+1/−1) lies 0.35 eV above the valence-band top and 0.68 eV below the conduction-band bottom. It takes more than one electron at once (negative U), and there the charge 0 lies 0.33 eV higher by a hydrogen-like estimate.", "Counting from the valence-band top, the study from r²SCAN+rVV10's energies, in HSE06's gap of 0.9 eV, has (+1/−1) at 0.32 eV. That puts (+1/−1) 0.61 eV below HSE06's conduction-band bottom.", "At a charge of +1, it has 1 Sb at 1.76 Å and 1 Ga at 1.80 Å. At a charge of −1, it has 1 Al at 1.67 Å, and one Al atom has moved 0.8 Å towards it."]}, "run_times": {"this_property": ["Our DFT code, r²SCAN DFPT permittivity and Born charges with their ground state (16 atoms, 5×5×5 k-mesh, further k-points of its own for the field's response): 93 s on 16 vCPUs (AMD EPYC).", "Our DFT code, RPA@r²SCAN dielectric matrix at one q-point with its ground state (16 atoms, 1 k-point, 1,904 empty bands, 150 eV screening cutoff): 34 s on 16 vCPUs (AMD EPYC).", "Our DFT code, DD-RSH-CAM single point (16 atoms, 4×4×4 k-mesh): 86 s on 16 vCPUs (AMD EPYC).", "Our DFT code, DD-RSH-CAM's screened stand-in single point with band energies (16 atoms, 4×4×4 k-mesh, bands at 1 k-point): 2.6 min on 16 vCPUs (Intel Xeon).", "Our DFT code, r²SCAN single point, 2 runs (16 atoms): 11 s (3×3×3 k-mesh) and 19 s (5×5×5 k-mesh) on 4 vCPUs (AMD EPYC).", "Our DFT code, r²SCAN single point with band energies (16 atoms, 4×4×4 k-mesh, bands at 32 k-points): 13 s on 16 vCPUs (AMD EPYC).", "Our DFT code, r²SCAN single point with band energies, 3 runs (16 atoms, 4×4×4 k-mesh): from 15 s (bands at 4 k-points) to 25 s (bands at 11 k-points) on 4 vCPUs (AMD EPYC), summing to 61 s.", "Our DFT code, HSE06 single point with band energies (16 atoms, 4×4×4 k-mesh, bands at 1 k-point): 1.8 min on 16 vCPUs (AMD EPYC).", "Our DFT code, r²SCAN DFPT Γ-point phonons, permittivity and Born charges with their ground state (16 atoms, 5×5×5 k-mesh, further k-points of its own for the field's response): 2.7 min on 16 vCPUs (AMD EPYC).", "pydefect, finite-size charge corrections, 24 runs: 2 to 4 s each on 4 vCPUs, summing to 69 s.", "pydefect, finite-size charge corrections, 2 runs: 3 to 4 s each on 16 vCPUs (AMD EPYC).", "Our DFT code, DD-RSH-CAM single point of a supercell (64 atoms, 1 k-point): 2.8 min on 16 vCPUs (Intel Xeon).", "Our DFT code, DD-RSH-CAM further relaxation of a supercell's atoms, 4 runs (1 k-point): from 4.2 min (65 atoms, 3 steps) to 18 min (65 atoms, spin-polarised, 4 steps) on 16 vCPUs (Intel Xeon), summing to 34 min.", "Its runs, timed or not, include those on the perfect crystal, and the semilocal search for the defect's structures."]}}